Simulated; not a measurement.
{"formula": "C5H9N2O8Y", "space_group": "C222_1", "property": "effective masses", "method": {"name": "r²SCAN+rVV10 without spin–orbit coupling or phonons, as the bare bands' conductivity masses, averaged over each edge's carriers at 300 K", "program": "The DFT code and BoltzTraP2 26.3.1"}, "notes": ["A carrier's mass is the harmonic mean over directions.", "The distance to the next band is the least at one k-point, among the states within 0.1 eV of the edge.", "Values are capped at 50 mₑ. A heavier mass is only rough, and the interpolation's noise can make it far too light.", "Coordinates of k are in the reciprocal axes of the conventional cell.", "The remaining notes are on the crystal's structure and ground state.", "The gap in r²SCAN+rVV10 is typically 20 to 30% too narrow, by our tests."], "caution": "Some of these results are doubtful; see the notes after them.", "values": {"electron_mass_mₑ": 6.3, "electron_masses_by_direction_mₑ": {"along c": 3.1, "along a": 6.7, "along b": "over 50"}, "electron_density_of_states_mass_mₑ": 9.4, "effective_density_of_conduction_states_at_300_K_per_cm3": 7.3e+20, "conduction_bottom_at": "zone-boundary point k = (0.5, 0.5, 0)", "distance_to_the_next_conduction_band_eV": 0.0, "hole_mass_mₑ": 6.9, "hole_masses_by_direction_mₑ": {"along c": 2.9, "along b": 23, "along a": 24}, "hole_density_of_states_mass_mₑ": 7.5, "effective_density_of_valence_states_at_300_K_per_cm3": 5.2e+20, "valence_top_at": "Γ", "distance_to_the_next_valence_band_eV": 0.01}, "structure": {"cell": {"a": 6.623, "b": 18.414, "c": 8.37}, "sites": [["N", "8c", 0.1401, 0.0604, 0.3333], ["H", "4a", 0.2567, 0, 0], ["H", "4b", 0, 0.1524, 0.25], ["H", "4b", 0, 0.8132, 0.25], ["H", "8c", 0.1586, 0.0054, 0.3275], ["H", "8c", 0.1954, 0.2101, 0.0503], ["H", "8c", 0.237, 0.0911, 0.3996], ["Y", "4b", 0, 0.3568, 0.25], ["C", "4a", 0.4234, 0, 0], ["C", "4b", 0, 0.0933, 0.25], ["C", "4b", 0, 0.873, 0.25], ["C", "8c", 0.2297, 0.2565, 0.971], ["O", "8c", 0.0141, 0.4495, 0.0699], ["O", "8c", 0.1651, 0.0951, 0.7738], ["O", "8c", 0.1748, 0.3183, 0.0161], ["O", "8c", 0.1787, 0.2559, 0.3426]], "relaxed_in": "r²SCAN+rVV10", "starting_structure": "a measured one from the Crystallography Open Database"}, "ground_state": {"method": "r²SCAN+rVV10", "program": "dft", "energy_above_hull_meV_per_atom": 124, "magnetic_order": "none"}, "notes_on_the_results": {"notes": ["Electrons, whose edge lies at the zone-boundary point k = (0.5, 0.5, 0): 3.07 mₑ along c, 6.71 along a and 270 along b, with a harmonic mean of 6.27. Their density-of-states mass, with all bands and valleys, is 9.42 mₑ. At the edge's own wavevector, the next band lies 0.02 eV higher. Among the states within 0.1 eV of the edge, that vertical distance falls to zero."], "on_the_method": {"known_error": "We have no test on bands as narrow as its electrons' and holes', whose masses depend strongly on the functional, and whose real carriers often hop as small polarons."}}, "run_times": {"this_property": ["r²SCAN+rVV10 single point with band energies, 6 runs (50 atoms, 24 k-points): from 12 s (bands at 1 k-point) to 97 s (bands at 320 k-points) on 16 vCPUs (AMD EPYC), summing to 4.9 min.", "BoltzTraP2, band interpolation and Boltzmann transport (50 atoms, 16 bands, 175 irreducible k-points): 6 s on 4 vCPUs (AMD EPYC).", "Together these used 79 vCPU-minutes."]}}